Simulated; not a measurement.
{"formula": "TlGaSe2", "space_group": "I4/mcm", "property": "phonon spectrum", "method": {"name": "harmonic phonons by finite displacements in r²SCAN+rVV10", "program": "The DFT code for the forces and phonopy 4.13 for the interpolation, with our own scripts for the force constants and sums", "known_error": "In our tests of r²SCAN on insulators without moments, the highest optical frequency at Γ, without any longitudinal shift, was typically 1.3% from the measured one (91 crystals) and the entropy at 298 K 1.2% (62), with nine in ten within about 6 and 4%, but one soft polar mode was 30% too low."}, "notes": ["The force constants are from frozen waves at 4 distinct wavevectors, on a superlattice that is at least 12 Å across.", "The LO–TO splitting is from Born charges and ε∞ found by perturbation theory with r²SCAN.", "The sums over the modes are given whether or not the crystal survives to each temperature, and leave out anharmonicity and thermal expansion.", "An instability between the calculated wavevectors could be missed, as could a weak one to a uniform strain.", "The Debye temperature is that of a Debye spectrum with the same mean frequency, and can lie far from the usual one, which rests on the sound waves.", "The dispersion's lines are in the reciprocal axes of the conventional cell, and run from Γ up to the wave that doubles the primitive cell. A point with * is interpolated, which is least sure for the lowest branches, and can make a real mode imaginary. At ζ = 0 the longitudinal modes have their shift for that direction.", "Wavevectors q are in the reciprocal axes of the conventional cell. After ≡ comes the shortest equivalent one.", "The vibrations are calculated without spin–orbit coupling, which can shift them with such heavy atoms.", "The remaining notes are on the crystal's structure and ground state.", "The measured crystal that matches it was made under high pressure, and may be only metastable at normal pressure.", "Without spin–orbit coupling, a narrow gap in r²SCAN+rVV10 of a compound of Sb, Te, Hg or Tl can be too wide as well as too narrow.", "With spin–orbit coupling a gap in r²SCAN+rVV10 is usually too narrow, so it needn't be nearer the real one than the gap without."], "structure": {"cell": {"a": 8.025, "c": 6.42}, "sites": [["Tl", "4a", 0, 0, 0.25], ["Ga", "4b", 0, 0.5, 0.25], ["Se", "8h", 0.1613, 0.6613, 0]], "relaxed_in": "r²SCAN+rVV10", "starting_structure": "a measured one from the Crystallography Open Database"}, "values": {"has_imaginary_modes": false, "highest_frequency_cm-1": 276, "optical_frequencies_at_gamma_cm-1": [19, 19, 22, 54, 54, 58, 86, 86, 99, 109, 114, 114, 152, 168, 197, 197, 199, 212, 238, 238, 276], "frequencies_at_zone_boundary_cm-1": {"q = (1/2, 1/2, 0)": [15, 19, 20, 30, 42, 48, 61, 62, 84, 86, 86, 94, 100, 117, 120, 153, 167, 194, 198, 200, 215, 236, 258, 276], "q = (0, 0, 1) ≡ (1, 0, 0)": [15, 15, 16, 35, 35, 54, 67, 67, 83, 84, 84, 89, 113, 113, 115, 155, 174, 196, 196, 198, 218, 250, 250, 273], "q = (1/2, 0, 1/2)": [27, 27, 33, 33, 59, 59, 69, 69, 72, 72, 95, 95, 102, 102, 121, 121, 189, 189, 198, 198, 242, 242, 256, 256]}, "dispersion_cm-1": {"(ζ, 0, 0)": {"ζ = 0": [0, 0, 0, 19, 19, 22, 53, 58, 70, 86, 86, 99, 109, 114, 124, 152, 168, 197, 197, 199, 212, 238, 254, 276], "ζ = 1/4*": [9, 17, 19, 21, 26, 27, 56, 64, 65, 86, 89, 97, 108, 113, 124, 152, 168, 197, 198, 199, 213, 240, 253, 276], "ζ = 1/2*": [11, 18, 21, 28, 40, 46, 57, 61, 74, 85, 91, 92, 108, 112, 122, 153, 169, 196, 198, 198, 215, 245, 251, 275], "ζ = 3/4*": [12, 16, 19, 33, 40, 50, 63, 65, 82, 84, 87, 88, 110, 112, 118, 154, 172, 196, 197, 198, 217, 248, 250, 273], "ζ = 1": [15, 15, 16, 35, 35, 54, 67, 67, 83, 84, 84, 89, 113, 113, 115, 155, 174, 196, 196, 198, 218, 250, 250, 273]}, "(ζ, ζ, 0)": {"ζ = 0": [0, 0, 0, 19, 19, 22, 53, 58, 70, 86, 86, 99, 109, 114, 124, 152, 168, 197, 197, 199, 212, 238, 254, 276], "ζ = 1/8*": [8, 11, 19, 20, 20, 24, 53, 61, 70, 86, 88, 98, 107, 116, 123, 152, 168, 197, 198, 199, 212, 237, 255, 276], "ζ = 1/4*": [12, 20, 20, 20, 31, 38, 51, 68, 69, 86, 90, 95, 104, 118, 121, 152, 167, 196, 199, 199, 213, 237, 256, 276], "ζ = 3/8*": [14, 20, 20, 27, 39, 49, 52, 67, 76, 86, 91, 93, 101, 118, 120, 153, 167, 195, 198, 200, 214, 236, 257, 276], "ζ = 1/2": [15, 19, 20, 30, 42, 48, 61, 62, 84, 86, 86, 94, 100, 117, 120, 153, 167, 194, 198, 200, 215, 236, 258, 276]}, "(0, 0, ζ)": {"ζ = 0": [0, 0, 0, 19, 19, 43, 53, 53, 58, 86, 86, 99, 109, 114, 114, 152, 168, 197, 197, 199, 238, 238, 259, 276], "ζ = 1/4*": [10, 10, 26, 26, 42, 56, 56, 64, 65, 82, 82, 95, 107, 114, 114, 131, 180, 197, 198, 198, 239, 239, 260, 270], "ζ = 1/2*": [14, 14, 33, 33, 62, 64, 64, 68, 74, 74, 96, 99, 100, 108, 116, 116, 189, 190, 198, 198, 242, 242, 253, 264], "ζ = 3/4*": [15, 15, 35, 35, 38, 67, 67, 69, 77, 77, 84, 89, 109, 116, 116, 140, 181, 194, 197, 197, 231, 247, 247, 270], "ζ = 1": [15, 15, 16, 35, 35, 54, 67, 67, 83, 84, 84, 89, 113, 113, 115, 155, 174, 196, 196, 198, 218, 250, 250, 273]}}, "density_of_states": {"bin_width_cm-1": 20, "percent_of_modes": [4, 13, 8, 14, 12, 9, 5, 2, 2, 14, 1, 3, 8, 4]}, "mean_frequency_cm-1": 121, "mean_frequency_by_element_cm-1": {"Tl": 42, "Ga": 172, "Se": 135}, "debye_temperature_of_the_mean_frequency_K": 232, "widest_gap_cm-1": 12, "branch_groups": [{"branches": 16, "range_cm-1": [0, 155], "kinetic_energy_percent": {"Se": 48, "Tl": 37, "Ga": 15}}, {"branches": 4, "range_cm-1": [167, 201], "kinetic_energy_percent": {"Se": 72, "Ga": 28}}, {"branches": 4, "range_cm-1": [212, 276], "kinetic_energy_percent": {"Ga": 62, "Se": 37}}], "zero_point_energy_meV_per_atom": 22.5, "vibrational_free_energy_meV_per_atom": {"50 K": 20, "100 K": 12, "200 K": -19, "298 K": -60, "600 K": -232, "1000 K": -520}, "vibrational_entropy_J_per_K_mol_atoms": {"50 K": 10.5, "100 K": 21.4, "200 K": 36.1, "298 K": 45.5, "600 K": 62.5, "1000 K": 75.2}, "isochoric_heat_capacity_J_per_K_mol_atoms": {"50 K": 12.3, "100 K": 18.9, "200 K": 22.9, "298 K": 24.0, "600 K": 24.7, "1000 K": 24.9}, "isochoric_specific_heat_at_298_K_J_per_g_K": 0.222, "mean_on_site_force_constant_N_per_m": {"Tl": 29, "Ga": 147, "Se": 104}, "rms_displacement_along_one_axis_at_298_K_Å": {"Tl": 0.213, "Ga": 0.121, "Se": 0.118}, "rms_displacement_along_one_axis_at_0_K_Å": {"Tl": 0.052, "Ga": 0.046, "Se": 0.046}, "rms_displacement_by_axis_at_298_K_Å": {"Tl": {"c": 0.166, "perpendicular to c": 0.233}, "Ga": {"c": 0.095, "perpendicular to c": 0.132}, "Se": {"c": 0.11, "perpendicular to c": 0.122}}}, "ground_state": {"method": "r²SCAN+rVV10", "program": "dft", "energy_above_hull_meV_per_atom": 0, "magnetic_order": "none"}, "notes_on_the_results": {"notes": ["The optical frequencies at Γ are without the shift of the longitudinal modes, which takes none above the highest.", "The zone's boundary is listed only where a wave doubles the cell. The softest mode there has 100% of its kinetic energy on Tl, and moves the atoms mostly along c. Tl moves furthest."]}, "run_times": {"this_property": ["r²SCAN+rVV10 single point (8 atoms, 256 k-points): 16 s on 4 vCPUs (AMD EPYC).", "r²SCAN+rVV10 single point, 19 runs: from 16 s (8 atoms, 256 k-points) to 55 s (16 atoms, 128 k-points) on 16 vCPUs (AMD EPYC), summing to 11 min.", "r²SCAN DFPT permittivity and Born charges with their ground state (8 atoms, 192 k-points, 8×8×8 k-mesh for the density and further k-points of its own for the field's response): 45 s on 16 vCPUs (AMD EPYC).", "phonopy, phonon spectrum and thermal properties from given force constants (8 atoms): 3 s on 4 vCPUs (AMD EPYC).", "phonopy, phonon density of states from given force constants (8 atoms): 2 s on 4 vCPUs (AMD EPYC).", "phonopy, phonon dispersion from given force constants (8 atoms): 2 s on 4 vCPUs (AMD EPYC).", "Together these used 3.1 vCPU-hours."]}}